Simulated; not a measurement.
{"formula": "ZnGa2O4", "space_group": "Fd-3m", "property": "point defect", "of": {"defect": "Si on Ga's site"}, "method": {"name": "DD-RSH-CAM supercell at one k-point, with the atoms held where r²SCAN left them after a search in PBEsol, and corrected for its size", "program": "VASP 6.6.1, with our DFT code for the band gap and the permittivities, and pydefect 0.10.1 for the correction", "known_error": "Seventeen donors' levels were 0.19 eV from measured ones on average, but the six deeper than 0.1 eV were 0.4 off and the worst 1.7."}, "notes": ["Charges from +1 to −1 were calculated, in a supercell of 84 atoms whose images lie 10.2 Å apart. There, at one mean-value k-point, away from Γ, VASP relaxed seven defect structures with PBEsol, and then, with r²SCAN, the best at each charge that the defect held. A relaxation stops, often at its first step in the second functional, once it is predicted to gain under 4 meV more in the first or 8 meV in the second, and that gain is counted. One that runs out of steps may have up to 50 meV left. The size correction (after Kumagai and Oba) uses a static permittivity of 10.5.", "A DX centre isn't ruled out, since the search has missed that deep state of charge −1 in other such donors. Only the nearest neighbours are listed, so longer bonds may be left out.", "The remaining notes are on the crystal's structure and ground state.", "The gap in r²SCAN is typically 20 to 30% too narrow, by our tests."], "caution": "Some of these results are doubtful; see the notes after them.", "values": {"host_band_gap_eV": 5.84, "stable_charges": [1, 0], "transition_levels": [{"charges": "+1/0", "above_valence_band_eV": 5.81, "below_conduction_band_eV": 0.03, "kind": "shallow donor"}]}, "structure": {"origin_choice": 2, "cell": {"a": 8.328}, "sites": [["Zn", "8a", 0.125, 0.125, 0.125], ["Ga", "16d", 0.5, 0.5, 0.5], ["O", "32e", 0.2616, 0.2616, 0.2616]], "relaxed_in": "r²SCAN", "starting_structure": "a calculated one from the Materials Project"}, "ground_state": {"method": "r²SCAN", "program": "our DFT code", "energy_above_hull_meV_per_atom": 0, "magnetic_order": "none"}, "notes_on_the_results": {"notes": ["VASP then ran DD-RSH-CAM on two of the defect's structures and on the perfect cell, with the atoms held. Those are the states that were stable in r²SCAN or might become so, and the hybrid hasn't tested any other charge. The valence-band top is the perfect cell's highest level, moved by r²SCAN's step from its k-point to the true top, and the gap of 5.8 eV is DD-RSH-CAM's by our DFT code. DD-RSH-CAM's share of exact exchange falls from 100% at short range to 26% at long range, which is the inverse of the crystal's electronic permittivity, and is half way between at 0.3 Å.", "As the Fermi level rises through the gap, the defect's charge goes from +1 to 0. (+1/0) is shallow: no deeper state of its electron was found, and a hydrogen-like model with a calculated band mass of 0.27 free-electron masses binds it by roughly 0.033 eV. No negative state was found to be stable in the gap.", "Counting from the valence-band top, the study from r²SCAN's energies, in HSE06's gap of 4.4 eV, has (+1/0) shallow, about 0.033 eV from the conduction-band bottom by a hydrogen-like model.", "At a charge of +1, it has 6 O at 1.82 Å, where Ga had 6 O at 1.99 Å.", "In DD-RSH-CAM some of the charge is in a band at a charge of 0, so that state is left out.", "These further numbers aren't settled. A state at a charge of 0 isn't counted, since some of the charge is in a band. If it is counted, then by DD-RSH-CAM's own states, at +1 and 0, (+1/0) lies 0.28 eV inside the conduction band. The energy of so spread an electron depends on the cell. At its one k-point, the perfect crystal's lowest empty level lies 1.03 eV above the conduction-band bottom, and the electron gains up to 0.48 eV by exchange with itself.", "A shallow level's depth isn't the hybrid's own, since the model takes its mass and permittivity from the study in r²SCAN. In our tests on nine oxides of Zn, Cd or main-group metals, DD-RSH-CAM's gap was always wider than the measured one, by 0.7 eV on average. So this gap may be too wide, and levels may lie nearer one edge or both than is given.", "The remaining notes are on the crystal's structure and ground state.", "Learned potentials relaxed some other structures of this formula and put them higher, and DFT didn't calculate them, so one may still be lower."]}, "run_times": {"this_property": ["Our DFT code, r²SCAN DFPT permittivity and Born charges with their ground state (14 atoms, 4×4×4 k-mesh, 4×4×4 k-mesh for the density and further k-points of its own for the field's response): 36 s on 4 vCPUs (AMD EPYC 7R43).", "Our DFT code, RPA@r²SCAN dielectric matrix at one q-point with its ground state (14 atoms, 4 k-points, 1,296 empty bands, 150 eV screening cutoff): 13 s on 16 vCPUs (AMD EPYC).", "Our DFT code, DD-RSH-CAM single point (14 atoms, 4×4×4 k-mesh): 22 s on 16 vCPUs (AMD EPYC).", "Our DFT code, DD-RSH-CAM's screened stand-in single point with band energies (14 atoms, 4×4×4 k-mesh, bands at 1 k-point): 24 s on 16 vCPUs (AMD EPYC).", "Our DFT code, r²SCAN single point (14 atoms, 4×4×4 k-mesh): 5 s on 4 vCPUs (Intel Xeon Platinum 8259CL).", "Our DFT code, HSE06 single point with band energies (14 atoms, 4×4×4 k-mesh, bands at 1 k-point): 22 s on 16 vCPUs (AMD EPYC).", "Our DFT code, r²SCAN single point with band energies (14 atoms, 5×5×5 k-mesh, bands at 4 k-points): 6 s on 4 vCPUs (AMD EPYC).", "Our DFT code, r²SCAN DFPT Γ-point phonons, permittivity and Born charges with their ground state (14 atoms, 4×4×4 k-mesh, 4×4×4 k-mesh for the density and further k-points of its own for the field's response): 13 s on 16 vCPUs (AMD EPYC).", "pydefect, finite-size charge corrections, 7 runs: 2 s each on 4 vCPUs, summing to 14 s.", "Its runs, timed or not, include those on the perfect crystal, and the semilocal search for the defect's structures."]}}